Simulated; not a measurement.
{"material": "amorphous SiO₂/largely crystalline HfO₂ with an oxide layer of Th", "family": "dipole layers between amorphous silica and largely crystalline hafnia", "design": {"dopant": "Th", "codopant": null, "share": 50}, "added_cations_1e14_per_cm2": {"Th": 7.26}, "method": "Learned potentials made this structure. NEP89 quenched the two films, and PET-MAD relaxed them, and then, with every mass set to 25 u, melted the middle of the stack at 5000 K, held it at 3200 K for 4.5 ps, cooled it to 1400 K in 9 ps and then to 100 K, and relaxed it. r²SCAN at 500 eV (PAW, Γ point, dipole correction) then relaxed it for up to 12 steps, towards 0.12 eV/Å. Atoms tagged 0 stayed where the potentials put them, and those tagged 2 moved as one body. The undoped stacks' and crystalline oxides' values were calculated beforehand in the DFT code, with the same PAW files. A threshold shift is the vacuum step of a blank, which is the same stack with a layer of HfO₂, less this stack's.", "check_against_measurements": "This method missed its check: for six elements, differences between mean shifts were 0.32 V off, where 0.25 was allowed and predicting no change gives 0.44. That supports a large change's direction, and not its size. The other quantities are unchecked. No measured shift was compared for Th.", "limits": "There is no silicon channel, gate metal or fixed charge, and the layer was put at the interface by hand. The potentials have no explicit long-range electrostatics. PET-MAD's energies favour large dipoles more than r²SCAN's do, so it probably exaggerates differences between layers. The slab's free faces can set its gap. The melt's height is fixed by an assumed volume for each oxide, which the added thickness mostly repeats.", "note": "This is one small glass. Its step scatters from glass to glass by 0.6 to 1.2 V, depending on the layer, so only the mean of many is a prediction. A state's shares are as the DFT code divides it among the atoms, and another division would give other shares.", "zero_of_the_shifts": "The blank only adds HfO₂ to HfO₂, which should shift nothing, yet its vacuum step lies 0.26 ± 0.05 V from that of the stack with no layer, for an unknown cause. So the zero of these shifts is unsure by about that much, and those from the blank were mostly more negative than the measured ones.", "threshold_shift_of_all_cells_V": {"mean": -0.469, "standard_error": 0.066, "cells": 127, "mean_from_the_stack_with_no_layer": -0.197}, "r2SCAN": {"vacuum_step_hafnia_less_silica_eV": 0.074, "slab_gap_eV": 4.205, "highest_filled_state_shares": {"Si": 0.0, "O": 0.95, "Hf": 0.05, "Th": 0.0}, "lowest_empty_state_shares": {"Si": 0.01, "O": 0.39, "Hf": 0.3, "Th": 0.3}, "threshold_shift_V": -0.47, "largest_force_left_eV_per_angstrom": 0.467, "dopants": {"Th": {"effective_coordination_number": 6.05, "oxygen_bond_angstrom": 2.351, "share_of_its_oxygens_on_Si": 0.32, "share_of_its_oxygens_on_Hf": 0.71}}, "Si_O_Si_bridges": 40, "oxygens_on_one_Si": 16, "O_O_bonds": 0}, "structure_from_the_learned_potentials": {"cell_angstrom": [10.5, 10.5, 31.0], "elements": "Si O O Si Si Si Si O O Si Si O Si O O O O O O Si O O Si O O O O Si O Si O Si O O O O O O Si O O O Si O Si O Si Si O Si O Si Si O O Si O O O O O O O Si O Si O O O O O O O O O O Hf O O O O O O Hf Hf O Hf Hf Hf Hf O Hf O O Hf Hf Hf O O O O O O Hf Hf O O O O O O O Hf O O Hf O O O O O Hf O Hf O O O O O O O Hf O Hf O Hf Hf O O O Hf O Hf Hf O Th O O O Th Th Th O O Th O O O O Th Th Th O O O O O O", "tags": "111001111100101010001101100110101000101010111000011100101001101101110101111211211211111112111211211121221121112122111221211122121221121121112211111111111111111111111111", "positions_angstrom": [[7.9, 4.679, 12.475], [4.816, 5.115, 10.476], [3.192, 8.476, 11.967], [3.596, 3.694, 6.876], [5.059, 10.08, 8.696], [0.974, 7.359, 19.544], [5.361, 5.223, 13.987], [7.48, 1.102, 11.243], [7.503, 9.32, 14.709], [1.74, 8.469, 12.695], [6.963, 6.134, 8.463], [6.933, 4.547, 8.754], [9.906, 9.504, 11.154], [4.485, 0.013, 5.485], [8.76, 4.89, 13.861], [4.47, 0.942, 8.0], [1.731, 9.836, 13.602], [0.477, 1.61, 8.143], [4.698, 9.013, 7.548], [1.615, 8.083, 7.335], [7.1, 8.374, 12.35], [10.377, 5.867, 9.604], [4.222, 6.594, 6.829], [2.228, 5.612, 11.048], [8.082, 3.609, 11.26], [10.227, 4.294, 7.485], [6.672, 10.283, 8.862], [3.998, 9.823, 11.601], [8.648, 4.045, 18.304], [5.058, 1.201, 6.482], [6.963, 6.112, 19.299], [3.952, 9.093, 6.084], [10.125, 0.109, 10.006], [4.401, 7.62, 5.548], [2.312, 8.982, 6.126], [0.42, 6.954, 7.262], [3.366, 3.388, 11.832], [8.428, 6.353, 7.761], [5.378, 4.051, 9.364], [5.656, 6.439, 7.571], [0.713, 8.625, 11.46], [4.059, 3.789, 8.423], [2.979, 1.953, 12.472], [3.228, 0.742, 11.423], [7.424, 2.416, 10.343], [4.502, 2.638, 6.032], [7.608, 0.792, 7.963], [0.862, 3.185, 7.96], [8.03, 2.126, 8.835], [7.66, 7.55, 11.079], [7.389, 8.747, 18.768], [0.894, 4.899, 10.428], [9.959, 5.845, 8.001], [2.048, 3.235, 6.86], [8.873, 8.437, 10.508], [10.395, 0.1, 8.397], [6.82, 7.071, 9.786], [1.39, 3.783, 9.387], [3.802, 5.15, 6.227], [4.618, 9.573, 10.141], [4.952, 10.021, 12.907], [8.996, 0.065, 7.534], [3.676, 1.72, 13.881], [3.626, 4.966, 11.577], [0.916, 9.347, 8.136], [0.408, 3.257, 12.945], [5.828, 2.703, 10.116], [4.61, 4.251, 15.055], [6.688, 1.162, 6.647], [1.445, 7.162, 13.558], [2.917, 7.122, 7.744], [8.148, 6.186, 11.869], [6.402, 3.954, 20.869], [0.734, 0.579, 21.192], [9.003, 9.85, 20.695], [6.714, 0.22, 25.515], [5.483, 2.739, 16.127], [1.943, 0.817, 18.745], [8.644, 5.997, 23.874], [1.29, 5.751, 19.246], [3.313, 10.292, 21.353], [9.908, 3.956, 23.133], [6.212, 1.475, 20.588], [0.076, 0.438, 14.277], [10.357, 4.096, 19.428], [6.083, 1.096, 15.208], [3.483, 8.547, 20.4], [5.642, 5.837, 20.824], [0.139, 2.332, 22.19], [5.242, 5.797, 24.384], [2.542, 8.607, 15.972], [5.588, 2.256, 22.504], [3.784, 5.953, 16.988], [3.554, 9.388, 24.342], [6.956, 10.066, 20.384], [10.297, 5.903, 22.564], [7.581, 7.575, 23.168], [1.23, 3.578, 20.911], [10.072, 7.59, 18.811], [3.857, 2.358, 21.418], [6.626, 4.798, 25.358], [9.348, 2.537, 20.498], [0.346, 7.498, 23.638], [5.474, 9.839, 24.324], [3.176, 5.306, 18.75], [6.8, 8.104, 21.257], [7.388, 2.663, 23.425], [6.283, 6.01, 22.682], [7.977, 7.488, 16.478], [1.168, 4.05, 16.631], [1.966, 2.46, 23.259], [9.187, 7.562, 21.81], [2.718, 0.532, 23.087], [6.04, 7.868, 24.494], [0.423, 6.696, 16.207], [8.395, 7.348, 19.916], [3.827, 4.938, 20.661], [6.36, 0.252, 22.707], [4.6, 4.084, 23.361], [5.018, 9.701, 19.594], [3.488, 6.528, 24.886], [2.863, 4.027, 22.259], [5.827, 2.716, 18.147], [0.772, 8.53, 16.805], [8.523, 9.254, 23.786], [9.867, 0.788, 23.23], [0.027, 2.342, 18.16], [8.879, 2.384, 25.464], [1.244, 7.907, 21.035], [1.815, 5.623, 22.852], [4.434, 1.274, 23.911], [7.368, 2.898, 19.426], [9.091, 1.186, 15.676], [8.156, 0.913, 24.345], [7.232, 3.65, 15.928], [10.189, 9.342, 22.466], [8.28, 4.04, 24.559], [7.992, 0.914, 18.838], [3.798, 7.556, 22.069], [10.133, 9.949, 17.85], [2.438, 7.656, 23.642], [1.433, 9.587, 23.39], [10.244, 0.694, 19.41], [1.85, 2.207, 17.196], [1.45, 1.012, 15.631], [7.057, 0.245, 13.151], [9.462, 10.143, 12.61], [1.101, 4.195, 14.034], [9.514, 5.502, 20.599], [3.761, 10.339, 15.174], [2.15, 5.777, 15.173], [4.046, 1.352, 19.421], [4.487, 6.943, 19.371], [3.06, 3.376, 18.49], [9.318, 3.483, 15.88], [5.475, 9.193, 16.607], [0.113, 4.145, 11.632], [6.364, 4.436, 12.978], [6.115, 6.459, 14.737], [8.365, 7.355, 14.355], [5.846, 7.222, 17.269], [7.988, 10.034, 16.833], [2.11, 8.163, 18.697], [3.835, 1.517, 16.795], [1.339, 1.942, 12.634], [4.071, 5.665, 13.008], [10.053, 9.19, 15.285], [9.717, 2.405, 13.668]]}, "structure_after_r2SCAN": {"cell_angstrom": [10.5, 10.5, 31.0], "elements": "Si O O Si Si Si Si O O Si Si O Si O O O O O O Si O O Si O O O O Si O Si O Si O O O O O O Si O O O Si O Si O Si Si O Si O Si Si O O Si O O O O O O O Si O Si O O O O O O O O O O Hf O O O O O O Hf Hf O Hf Hf Hf Hf O Hf O O Hf Hf Hf O O O O O O Hf Hf O O O O O O O Hf O O Hf O O O O O Hf O Hf O O O O O O O Hf O Hf O Hf Hf O O O Hf O Hf Hf O Th O O O Th Th Th O O Th O O O O Th Th Th O O O O O O", "tags": "111001111100101010001101100110101000101010111000011100101001101101110101111211211211111112111211211121221121112122111221211122121221121121112211111111111111111111111111", "positions_angstrom": [[7.828, 4.692, 12.38], [4.828, 5.124, 10.45], [2.878, 8.516, 11.534], [3.596, 3.694, 6.876], [5.059, 10.08, 8.696], [0.768, 7.302, 19.433], [5.295, 5.143, 13.919], [7.454, 1.143, 11.29], [7.497, 9.127, 14.533], [1.566, 8.381, 12.47], [6.963, 6.134, 8.463], [6.933, 4.547, 8.754], [9.708, 9.457, 11.073], [4.485, 0.013, 5.485], [8.677, 4.795, 13.772], [4.47, 0.942, 8.0], [1.584, 9.711, 13.426], [0.477, 1.61, 8.143], [4.698, 9.013, 7.548], [1.615, 8.083, 7.335], [6.757, 8.374, 12.161], [10.359, 5.838, 9.614], [4.222, 6.594, 6.829], [2.263, 5.638, 10.958], [8.109, 3.662, 11.162], [10.227, 4.294, 7.485], [6.672, 10.283, 8.862], [3.836, 9.805, 11.534], [8.427, 3.912, 17.975], [5.058, 1.201, 6.482], [6.719, 5.945, 19.038], [3.952, 9.093, 6.084], [10.111, 0.08, 9.999], [4.401, 7.62, 5.548], [2.312, 8.982, 6.126], [0.42, 6.954, 7.262], [3.411, 3.455, 11.926], [8.428, 6.353, 7.761], [5.387, 4.053, 9.354], [5.656, 6.439, 7.571], [0.368, 8.403, 11.405], [4.059, 3.789, 8.423], [3.056, 2.002, 12.542], [3.294, 0.832, 11.441], [7.414, 2.413, 10.343], [4.502, 2.638, 6.032], [7.608, 0.792, 7.963], [0.862, 3.185, 7.96], [8.03, 2.126, 8.835], [7.491, 7.554, 11.031], [7.138, 8.601, 18.554], [0.908, 4.898, 10.44], [9.959, 5.845, 8.001], [2.048, 3.235, 6.86], [8.618, 8.502, 10.383], [10.395, 0.1, 8.397], [6.69, 7.025, 9.76], [1.39, 3.783, 9.387], [3.802, 5.15, 6.227], [4.641, 9.63, 10.158], [4.606, 9.751, 12.968], [8.996, 0.065, 7.534], [3.786, 1.702, 13.941], [3.64, 5.014, 11.543], [0.916, 9.347, 8.136], [0.4, 3.202, 13.025], [5.818, 2.7, 10.1], [4.457, 4.166, 14.902], [6.688, 1.162, 6.647], [1.447, 7.024, 13.309], [2.917, 7.122, 7.744], [8.085, 6.237, 11.849], [6.163, 3.775, 20.55], [0.495, 0.427, 20.921], [8.787, 9.651, 20.432], [6.458, 0.032, 25.239], [5.189, 2.442, 15.808], [1.698, 0.79, 18.544], [8.388, 5.809, 23.599], [1.166, 5.735, 19.385], [3.101, 10.109, 21.084], [9.652, 3.768, 22.858], [6.006, 1.316, 20.344], [-0.102, 0.337, 14.162], [10.224, 4.026, 19.068], [5.943, 0.707, 15.172], [3.327, 8.377, 20.139], [5.367, 5.622, 20.56], [-0.112, 2.15, 21.902], [4.985, 5.609, 24.108], [2.185, 8.229, 15.823], [5.323, 2.09, 22.258], [3.526, 5.834, 16.788], [3.298, 9.2, 24.067], [6.75, 9.886, 20.203], [10.033, 5.712, 22.292], [7.324, 7.387, 22.893], [1.017, 3.368, 20.564], [9.905, 7.406, 18.573], [3.61, 2.157, 21.174], [6.37, 4.61, 25.082], [9.152, 2.386, 20.157], [0.09, 7.31, 23.363], [5.218, 9.651, 24.048], [2.837, 5.042, 18.487], [6.557, 7.928, 20.999], [7.132, 2.475, 23.149], [6.029, 5.815, 22.402], [7.863, 7.416, 16.444], [1.079, 4.227, 17.328], [1.71, 2.272, 22.984], [8.924, 7.358, 21.538], [2.462, 0.344, 22.811], [5.783, 7.68, 24.219], [-0.013, 6.517, 15.83], [8.17, 7.174, 19.65], [3.58, 4.698, 20.382], [6.103, 0.064, 22.431], [4.344, 3.896, 23.085], [4.834, 9.535, 19.336], [3.231, 6.34, 24.611], [2.6, 3.84, 21.979], [5.758, 2.401, 17.79], [0.396, 8.302, 16.705], [8.266, 9.066, 23.51], [9.61, 0.6, 22.954], [-0.265, 2.163, 17.755], [8.622, 2.196, 25.188], [0.938, 7.918, 20.892], [1.558, 5.435, 22.576], [4.178, 1.086, 23.635], [7.195, 2.725, 19.159], [8.841, 0.989, 15.426], [7.9, 0.725, 24.069], [6.959, 3.298, 15.497], [9.946, 9.149, 22.209], [8.024, 3.852, 24.284], [7.791, 0.741, 18.634], [3.558, 7.342, 21.79], [9.852, 9.805, 17.613], [2.181, 7.468, 23.366], [1.176, 9.399, 23.115], [9.995, 0.569, 19.148], [1.671, 2.114, 17.082], [1.266, 0.965, 15.472], [6.81, 0.018, 13.03], [9.278, 10.075, 12.518], [0.886, 3.963, 14.384], [9.268, 5.325, 20.286], [3.518, 10.022, 15.111], [2.026, 5.832, 15.044], [3.918, 1.179, 19.186], [4.224, 6.732, 19.108], [3.202, 3.139, 18.123], [9.02, 3.254, 15.707], [5.13, 8.878, 16.343], [0.246, 4.212, 11.764], [6.279, 4.431, 12.828], [6.091, 6.288, 14.727], [8.511, 7.188, 14.406], [5.668, 6.955, 17.117], [7.594, 9.957, 16.65], [1.861, 8.139, 18.555], [3.628, 1.182, 16.642], [1.427, 1.981, 12.697], [4.057, 5.766, 12.958], [9.976, 9.039, 15.086], [9.65, 2.292, 13.505]]}, "run_times": ["melt and quench of 2 cells with the learned potential PET-MAD, 64 runs (168 atoms): 2,776 to 5,001 s each on 4 vCPUs (AMD EPYC, Intel Xeon).", "r²SCAN relaxation, 127 runs (168 atoms): 162 to 802 s each on 16 vCPUs (AMD EPYC, Intel Xeon).", "HSE06 single point, 4 runs (168 atoms): 509 to 933 s each on 16 vCPUs (AMD EPYC, Intel Xeon)."]}